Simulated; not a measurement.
{"material": "amorphous Si₆₈Al₃₂ oxynitride with 68% N", "nominal_atomic_percent": {"Al": 13.48, "N": 39.35, "O": 18.52, "Si": 28.65}, "how_its_cells_were_made": "The learned potential PET-MAD-S 1.6 cooled 6 melts of about 101 atoms (starting temperature 3600 to 4300 K) at 80 to 94 K/ps, with its pressure corrected to DFT's, to 45% of their starting temperature, and then to 300 K in a few ps. VASP, in r²SCAN+rVV10 without spin, then relaxed each glass's atoms and volume at 0 K. Springs kept the hot anions from pairing. So fast a quench leaves more disorder than a real glass has, and the composition may really crystallise or unmix.", "cell": "Number 1 of 6. One cell's values scatter about the glass's.", "atoms_in_the_cell": {"Al": 14, "N": 40, "O": 19, "Si": 29}, "structure": {"method": "A learned potential's quench, last relaxed in r²SCAN+rVV10 by our DFT code.", "cubic_cell_side_angstrom": 10.408, "positions_angstrom": {"Al": [[3.72, 1.48, 4.78], [8.02, 3.96, 6.96], [5.29, 6.71, 2.93], [5.09, 9.66, 3.11], [8.24, 7.93, 3.34], [8.87, 0.99, 7.32], [10.26, 4.58, 9.33], [0.24, 7.14, 0.54], [8.56, 2.99, 1.25], [5.53, 7.14, 8.87], [2.63, 9.69, 6.93], [6.17, 2.0, 9.67], [7.63, 8.73, 7.02], [4.23, 4.11, 3.27]], "N": [[6.47, 3.18, 8.1], [1.43, 9.92, 2.54], [9.22, 5.92, 1.05], [3.63, 8.42, 6.15], [3.56, 3.36, 7.54], [0.96, 4.7, 2.88], [1.04, 7.28, 2.16], [3.94, 6.13, 8.55], [8.83, 3.67, 2.99], [1.98, 7.23, 4.33], [1.8, 1.69, 9.35], [5.54, 7.0, 4.71], [7.85, 8.47, 10.29], [0.93, 3.88, 7.99], [5.16, 4.69, 6.29], [6.97, 7.06, 2.24], [7.71, 5.28, 5.71], [5.19, 8.39, 10.19], [8.66, 4.53, 8.55], [2.24, 2.14, 1.52], [10.27, 0.26, 6.43], [4.36, 2.02, 9.99], [7.41, 0.13, 6.77], [9.02, 9.47, 2.58], [1.23, 8.24, 6.91], [3.2, 10.07, 0.57], [0.06, 8.9, 0.13], [6.65, 5.96, 9.88], [8.69, 8.1, 5.44], [2.45, 5.67, 6.38], [5.7, 9.66, 4.83], [7.66, 1.16, 4.07], [2.62, 4.25, 10.12], [5.27, 1.85, 5.72], [6.11, 7.84, 7.26], [0.22, 1.87, 4.03], [10.2, 6.04, 6.64], [6.35, 9.98, 1.91], [0.87, 6.33, 9.3], [9.34, 8.38, 7.94]], "O": [[9.12, 0.42, 8.98], [3.82, 0.59, 3.18], [0.0, 0.93, 0.99], [8.7, 2.63, 5.98], [6.52, 0.34, 9.69], [3.46, 10.37, 8.22], [4.21, 8.25, 2.36], [0.51, 9.3, 4.64], [10.2, 3.28, 0.26], [7.18, 3.32, 0.14], [0.71, 3.92, 5.31], [5.78, 4.74, 3.71], [4.6, 3.49, 1.74], [3.54, 5.69, 2.83], [2.93, 7.11, 0.38], [2.33, 0.61, 5.54], [9.3, 6.34, 3.81], [8.12, 1.39, 1.45], [2.93, 3.06, 4.12]], "Si": [[10.35, 9.83, 1.55], [9.63, 5.16, 2.63], [9.17, 9.28, 9.48], [2.69, 5.94, 9.67], [0.71, 0.57, 5.02], [3.29, 0.74, 9.6], [2.66, 0.51, 1.96], [7.62, 6.82, 0.67], [7.18, 4.46, 9.32], [3.83, 8.45, 0.7], [2.29, 3.19, 8.65], [2.42, 7.31, 5.93], [6.45, 9.46, 0.23], [6.56, 0.62, 5.41], [0.99, 4.81, 6.6], [0.92, 2.05, 0.37], [10.1, 8.97, 6.22], [5.16, 3.08, 6.93], [0.21, 7.18, 7.9], [6.11, 5.49, 5.16], [8.87, 2.4, 4.26], [3.8, 5.09, 7.22], [1.94, 6.12, 3.02], [1.3, 8.45, 3.37], [7.76, 0.29, 2.53], [8.96, 6.37, 5.5], [5.27, 8.26, 5.82], [3.53, 3.06, 0.65], [1.23, 3.32, 3.91]]}}, "density": {"method": "The volume that VASP's r²SCAN+rVV10 gave after the learned potential's quench.", "known_error": "It was 4% from the measured density (root mean square) in 45 oxide glasses and dense films.", "g_per_cm3": 3.03}, "thermal_conductivity": {"method": "Calculated by the harmonic theory of Allen and Feldman, in r²SCAN+rVV10 without spin, by our plane-wave PAW DFT code. That relaxed the cell's atoms again at its volume, to 0.003 eV/Å, and found its force constants by perturbation theory, at 500 eV and Γ. They were interpolated to 4×4×4 wavevectors, with the long-ranged forces of the Born charges. A mode's diffusivity sums its couplings to the others by the heat flux, and we gave that sum's delta function a Gaussian's standard deviation of 1.7 meV, which is four spacings of the lower half of the modes. The modes have Bose–Einstein statistics, and the structure is frozen at every temperature. Anharmonicity, the long free paths of sound waves, any electrons' heat and a film's interfaces are left out.", "known_error": "It usually reads low, and it failed its check on films. For about 55 bulk oxide glasses at room temperature, it gave a median 0.8 of the measured value, and 0.65 to 1.1 for eight in ten. About a quarter of those were measured as diffusivities, which we multiplied by our own heat capacities. For 19 oxide and nitride films the median was 0.8 too, but that range was 0.5 to 1.6, and it predicted the changes between one laboratory's films no better than assuming none. In–Zn and In–Ga–Zn oxides read 0.45 to 0.75, and no oxide of Hf or Zr could be checked. Other temperatures are nearly unchecked, and the cold values can be much lower still, as Si₃N₄'s was at 100 K.", "cautions": ["Some of these results are doubtful; see the notes after them."], "at_300_k_w_per_m_k": 1.38, "along_x_y_and_z_at_300_k_w_per_m_k": [1.3, 1.46, 1.38], "by_temperature_w_per_m_k": {"100 K": 0.516, "150 K": 0.828, "200 K": 1.07, "250 K": 1.25, "300 K": 1.38, "400 K": 1.56, "500 K": 1.67, "600 K": 1.73}, "notes_on_the_results": {"cautions": ["In this cell, halving or doubling the Gaussian changes the value at 100 K by 13%."]}}, "dielectric_response": {"method": "Perturbation theory in r²SCAN+rVV10 by our DFT code, on a shifted 2×2×2 mesh, with the ions' part from the harmonic modes at Γ. One soft mode can dominate that part in a cell.", "known_error": "These weren't themselves checked against measurements. In 356 oxide cells both constants were a median 2% above those of a method in VASP, whose static constant erred by about 25% against measured oxides. That one was 1.6 to 1.8 times too high for five of nine films with much La or Zr, and only 0.4 to 0.6 of the four highest measured constants, those of Nb₂O₅, SrTa₂O₆, LaLuO₃ and a bismuth borate.", "electronic_dielectric_constant": 3.7, "static_dielectric_constant": 8.54, "mean_born_charges_e": {"Al": 2.86, "N": -2.37, "O": -2.02, "Si": 3.21}}, "run_times": ["r²SCAN+rVV10 relaxation, perturbation theory with a field and Allen–Feldman sums in our DFT code (102 atoms): 412 s on 16 vCPUs (AMD EPYC)."]}